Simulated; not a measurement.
{"formula": "Hf2Ti3Si4", "space_group": "P2_1/c", "property": "electric field gradients and quadrupole couplings", "method": {"name": "r²SCAN", "program": "dft", "known_error": "In our tests on 74 crystals, 83 quadrupole couplings of various elements lay typically 10% from the measured ones, and within 25% four times in five, though small ones can be far off."}, "notes": ["The gradients are for atoms at rest. Vzz is the tensor's principal value of largest size. A coupling is the size of eQVzz/h, for the isotope's tabulated quadrupole moment Q (Stone, IAEA, INDC(NDS)-0833, 2021). A site's number counts its element's sites in the structure's order.", "Spin–orbit coupling is left out, which can move the gradients at and beside Hf. In our tests it moved some heavy elements' by next to nothing, and Bi's in Bi₂Se₃ by over half."], "caution": "Some of these results are doubtful; see the notes after them.", "structure": {"cell": {"a": 6.78, "b": 6.775, "c": 6.593, "beta": 109.1}, "sites": [["Hf", "4e", 0.309, 0.1721, 0.4355], ["Ti", "2a", 0, 0, 0], ["Ti", "4e", 0.249, 0.6783, 0.2545], ["Si", "4e", 0.0084, 0.1256, 0.6307], ["Si", "4e", 0.4219, 0.5346, 0.6416]], "relaxed_in": "r²SCAN", "starting_structure": "a calculated one from the Alexandria database"}, "values": {"sites": {"Hf": {"Vzz_1e21_V_per_m2": -5.87, "asymmetry": 0.84, "isotope": "177Hf", "quadrupole_coupling_size_MHz": 479, "highest_NQR_line_MHz": 94.8}, "Ti1": {"Vzz_1e21_V_per_m2": 1.39, "asymmetry": 0.8, "Vzz_axis": "at 89° to its shortest bond (to Si)", "isotope": "49Ti", "quadrupole_coupling_size_MHz": 8.28, "highest_NQR_line_MHz": 1.65}, "Ti2": {"Vzz_1e21_V_per_m2": 1.38, "asymmetry": 0.91, "Vzz_axis": "at 35° to its shortest bond (to Si)", "isotope": "49Ti", "quadrupole_coupling_size_MHz": 8.27, "highest_NQR_line_MHz": 1.61}, "Si1": {"Vzz_1e21_V_per_m2": 2.08, "asymmetry": 0.73}, "Si2": {"Vzz_1e21_V_per_m2": -2.56, "asymmetry": 0.63}}}, "ground_state": {"method": "r²SCAN", "program": "dft", "energy_above_hull_meV_per_atom": 0, "magnetic_order": "none"}, "notes_on_the_results": {"notes": ["At Hf, Si1 and Si2, a coarser mesh of k-points may change the gradient by up to a quarter, or by 0.04 × 10²¹ V/m² where it is small.", "Where the asymmetry is near 1, Vzz's sign and axis say little."]}, "run_times": {"this_property": ["r²SCAN single point with electric field gradients, 2 runs (18 atoms): 23 s (336 k-points) and 35 s (640 k-points) on 16 vCPUs (AMD EPYC)."]}}